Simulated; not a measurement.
{"formula": "NaHg2AlF8", "space_group": "C2/m", "property": "spin–orbit splittings at the band edges", "method": {"name": "r²SCAN with spin–orbit coupling", "program": "dft", "known_error": "In our tests on 11 semiconductors with no atom heavier than tellurium, r²SCAN's split-off energies were typically 5% under the measured ones (in Carrier and Wei, arXiv:cond-mat/0403409), while its gaps are usually too narrow, and its spin splittings have had only one test against measurement (Sakano et al., arXiv:1205.3005)."}, "notes": ["The bands, and so the gap, were made self-consistent with spin–orbit coupling, with no atom moved.", "The crystal has an inversion, which with time reversal keeps every level twofold, so no band's spins are split.", "Coordinates of k are in the reciprocal axes of the conventional cell.", "The remaining notes are on the crystal's structure and ground state.", "The gap of a halide in r²SCAN is typically 25 to 35% too narrow, by our tests.", "With spin–orbit coupling a gap in r²SCAN is usually too narrow, so it needn't be nearer the real one than the gap without."], "values": {"r²SCAN_gap_without_the_coupling_eV": 2.78, "r²SCAN_gap_with_the_coupling_eV": 2.68, "valence_top_at": "zone-boundary point k = (0.5, 0.5, 0)", "conduction_bottom_at": "Γ", "valence_spin_splitting_meV": 0, "valence_spin_splitting_coefficient_α_eV_Å": 0, "conduction_spin_splitting_meV": 0, "conduction_spin_splitting_coefficient_α_eV_Å": 0}, "structure": {"cell": {"a": 7.006, "b": 7.005, "c": 6.833, "beta": 92.64}, "sites": [["Na", "2a", 0, 0, 0], ["Hg", "4i", 0.4572, 0, 0.7433], ["Al", "2c", 0, 0, 0.5], ["F", "4i", 0.2617, 0, 0.4804], ["F", "4i", 0.3082, 0, 0.0294], ["F", "8j", 0.0229, 0.1754, 0.6931]], "relaxed_in": "r²SCAN", "starting_structure": "a calculated one from the Alexandria database"}, "ground_state": {"method": "r²SCAN", "program": "dft", "energy_above_hull_meV_per_atom": 52, "magnetic_order": "none"}, "notes_on_the_results": {"notes": ["Without the coupling, neither edge is a threefold level that lies clear of the other bands, so no split-off energy is given."]}, "run_times": {"this_property": ["r²SCAN+SOC single point with band energies (12 atoms, 64 k-points, with a search for the band edges over many further k-points): 13 s on 16 vCPUs (Intel Xeon)."]}}